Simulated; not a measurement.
{"formula": "TiV3O8", "space_group": "P1", "property": "orbital make-up of the electronic states", "method": {"name": "r²SCAN+U (U = 1.4 eV on Ti and 1 eV on V), with Löwdin's projections of the states", "program": "our DFT code", "known_error": "In our tests on eleven compounds of Cr to Ni, VASP's U, which acts on other orbitals than our DFT code's, gave the d states 1 to 9 points more of the valence edge, in one made the lowest empty state another band's, and moved the d states' centre up by up to 0.4 eV and the anion's p down by up to 0.6 in the five where those were compared, while another choice of orbitals often changes a share by 10 to 60% of itself."}, "notes": ["Our DFT code projects the states on free atoms' orbitals, made orthogonal by Löwdin's method, and our own script averages over energy, so counts and shares are approximate.", "A shell's centre is the mean energy of the middle 80% of its filled states, over all its element's atoms, and its marks are the means around their 10% and 90% points. Its count includes its share of the bonds, so a formally empty shell has one too.", "What a shell has below the lowest energy that is counted, as in the 2s bands of N, O and F, is left out, so its count can be short.", "Energies are from the valence-band top, and states are counted down to −12 eV. A shell may have gaps between its marks, so its centre is a mean and needn't be a level. Weight in a distant band can pull a mark far out, and the centre too.", "The U lowers the filled states of the shell that it acts on and raises the empty ones, so these figures depend on its size.", "The shares of the highest filled and the lowest empty state are means over any states that are degenerate with them. Those within 0.3 eV can differ, since a flatter band nearby can outweigh that state.", "The rest of the states lies in shells that aren't named, such as most elements' outer s, or in no orbital, as between the atoms. Most metals' empty p shells aren't projected on, so their neighbours' counts and shares take in part of that weight.", "The remaining notes are on the crystal's structure and ground state.", "r²SCAN+U can choose the wrong magnetic order, or give one to a crystal that really has none.", "A U can give moments to a compound with one d electron that really has none, as it does the metal SrVO₃, and VO₂, whose ions really pair.", "With a U, an order of the d orbitals can distort a crystal far more than it really does."], "caution": "The crystal's structure or ground state is in some doubt; see the notes after the results.", "structure": {"cell": {"a": 3.714, "b": 6.357, "c": 6.435, "alpha": 106.58, "beta": 90.34, "gamma": 106.38}, "sites": [["Ti", "1a", 0, 0, 0], ["V", "1a", 0.6229, 0.2362, 0.4536], ["V", "1a", 0.6591, 0.4167, 0.0373], ["V", "1a", 0.9659, 0.826, 0.4168], ["O", "1a", 0.0811, 0.1506, 0.379], ["O", "1a", 0.177, 0.3559, 0.0197], ["O", "1a", 0.459, 0.8956, 0.4206], ["O", "1a", 0.5468, 0.0936, 0.0658], ["O", "1a", 0.6798, 0.35, 0.7205], ["O", "1a", 0.7619, 0.5063, 0.3513], ["O", "1a", 0.8705, 0.7329, 0.0925], ["O", "1a", 0.9458, 0.8861, 0.72]], "relaxed_in": "r²SCAN+U (U = 1.4 eV on Ti and 1 eV on V)", "starting_structure": "a calculated one from the Materials Project"}, "values": {"filled_shells": {"Ti 3d": {"electrons_per_atom": 1.9, "centre_eV": -4.82, "lower_mark_eV": -6.5, "upper_mark_eV": -2.6}, "V 3d": {"electrons_per_atom": 2.9, "centre_eV": -4.11, "lower_mark_eV": -6.5, "upper_mark_eV": -0.6}, "O 2p": {"electrons_per_atom": 4.9, "centre_eV": -4.44, "lower_mark_eV": -6.4, "upper_mark_eV": -2.6}}, "shares_within_0.3_eV_of_the_valence_band_top_percent": {"V 3d": 73, "O 2p": 23, "Ti 3d": 2, "the rest": 3}, "shares_within_0.3_eV_of_the_conduction_band_bottom_percent": {"V 3d": 80, "O 2p": 16, "Ti 3d": 3, "the rest": 2}, "shares_of_the_highest_filled_state_percent": {"V 3d": 72, "O 2p": 24, "Ti 3d": 1, "the rest": 3}, "shares_of_the_lowest_empty_state_percent": {"V 3d": 81, "O 2p": 14, "Ti 3d": 4, "the rest": 1}, "other_spins_edge_below_the_valence_band_top_eV": 2.18, "other_spins_edge_above_the_conduction_band_bottom_eV": 0.85, "top_and_bottom_have_opposite_spins": false}, "ground_state": {"method": "r²SCAN+U", "program": "our DFT code", "energy_above_hull_meV_per_atom": 22, "magnetic_order": "ferromagnetic", "kind_of_order_is_decided_in_this_method": false}, "notes_on_the_results": {"notes": ["The remaining notes are on the crystal's structure and ground state.", "The crystal's relaxation began in space group Cm with 12 atoms in the primitive cell, and didn't keep that symmetry.", "The magnetic order is undecided, since the lowest states are too close to rank with confidence.", "The gap depends on the order: in r²SCAN+U and on the same k-points, another state, with opposed spins and no net moment, has a gap that is 0.24 eV wider.", "The electrons with a U may settle in several states, and this is the lowest that a search found in this cell."]}, "run_times": {"this_property": ["Our DFT code, r²SCAN+U single point with density of states (12 atoms, 200 k-points, 1,440-point k-mesh for the density of states, spin-polarised): 2.9 min on 16 vCPUs (AMD EPYC)."]}}